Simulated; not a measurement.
{"formula": "Cs2PbNiBr6", "space_group": "Fm-3m", "property": "refractive index and optical absorption", "method": {"name": "r²SCAN+U+rVV10 by independent particles, moved to HSE06's gap, without excitons, local fields, phonons or spin–orbit coupling", "program": "dft", "known_error": "We have no test on magnets, and in our tests on 54 other crystals with direct gaps over 1.2 eV, it missed the refractive index measured below the gap by 3% on average."}, "notes": ["In a magnet one shift for all transitions is crude, and those within an ion's own shell, which colour many such crystals, are missing. Its magnetic order, with its orbitals, has less symmetry than the given structure, and so adds to any difference between polarisations. Domains, or warmth, would average that part out. If p, d or f levels of Pb form a band edge, spin–orbit coupling mixes them, which can brighten a weak or forbidden transition, though not one that parity forbids.", "The onsets share the error of HSE06's gap. In our tests on 44 magnetic insulators of 3d metals, HSE06 missed the measured gap, mostly an edge of absorption, by 0.7 eV on average, and was usually too wide.", "The remaining notes are on the crystal's structure and ground state.", "In our tests on five chlorides and bromides, the gap in r²SCAN with a U was up to 1.5 eV too narrow.", "With spin–orbit coupling a gap in r²SCAN+U+rVV10 is usually too narrow, so it needn't be nearer the real one than the gap without.", "r²SCAN+U+rVV10 can choose the wrong magnetic order, or give one to a crystal that really has none."], "caution": "Some of these results are doubtful; see the notes after them.", "structure": {"cell": {"a": 11.022}, "sites": [["Cs", "8c", 0.25, 0.25, 0.25], ["Pb", "4a", 0, 0, 0], ["Ni", "4b", 0.5, 0.5, 0.5], ["Br", "24e", 0.2674, 0, 0]], "relaxed_in": "r²SCAN+U+rVV10 (U = 2.4 eV on Ni)", "starting_structure": "a calculated one from the Alexandria database"}, "values": {"refractive_index_at_long_wavelengths": 2.06, "electronic_permittivity": 4.22, "refractive_index_at_589_nm": 2.2, "abbe_number": 6.9, "onset_of_direct_absorption_at_1_per_μm_eV": 2.83, "onset_above_band_gap_eV": 0.13, "onset_of_direct_absorption_at_10_per_μm_eV": 2.95, "direct_absorption_at_589_nm_per_μm": 0, "efficiency_of_an_ideal_solar_cell_0.5_μm_thick_by_direct_absorption_percent": 6.2}, "ground_state": {"method": "r²SCAN+U+rVV10", "program": "dft", "energy_above_hull_meV_per_atom": 34, "magnetic_order": "antiferromagnetic"}, "notes_on_the_results": {"notes": ["Every transition is moved up by 0.67 eV, which makes the least direct gap 2.83 eV, as in HSE06. The band gap in HSE06 is 2.70 eV, and without phonons nothing is absorbed between the two.", "The transition across r²SCAN+U+rVV10's least direct gap is weak: its Kane energy 2|p|²/m is 0.66 eV, as a mean over polarisations. The first transition at that point whose mean Kane energy is 1 eV or more lies 0.14 eV higher.", "The polarisations' onsets lie close together: their spread, from where one reaches 1 per μm to where all do, is 0.05 eV.", "Up to 10 eV, the mean ε₂, smoothed by 0.1 eV, has peaks of 3.3 at 3.1 eV, 2.6 at 3.7 eV, 4.0 at 5.7 eV and 4.5 at 8.5 eV.", "Sunlight (AM1.5G) offers 4.0 mA/cm² above the band gap of 2.70 eV, of which a film 500 nm thick on a mirror, with no reflection at its front, absorbs 2.8 by direct transitions. With only the radiative loss of a perfect absorber with that gap, a film's efficiency would be 6.2%.", "The order of its spins splits polarisations that the given structure makes alike, so the spread of the onsets is unsure, and the birefringence may owe something to that order.", "Spin–orbit coupling, which is left out, narrows the band gap by an estimated 0.15 eV, and may move the onsets by as much. The Abbe number would be lower, with the edge so near to blue light."]}, "run_times": {"this_property": ["HSE06 single point with band energies (20 atoms, 16 k-points, bands at 3 k-points, spin-polarised): 95 s on 16 vCPUs (Intel Xeon).", "r²SCAN+U+rVV10 single point with independent-particle optics (20 atoms, 64 k-points, 217 bands, k·p interpolation between the k-points, spin-polarised): 88 s on 16 vCPUs (Intel Xeon).", "r²SCAN+U+rVV10 single point with independent-particle optics (20 atoms, 64 k-points, 1 k-point for the optics, 50 empty bands, spin-polarised): 22 s on 16 vCPUs (AMD EPYC).", "Together these used 55 vCPU-minutes."]}}